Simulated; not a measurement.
{"formula": "Mg5FeCl12", "space_group": "C2/m", "property": "relaxed structure and formation energy", "method": {"name": "r²SCAN+U+rVV10 (U = 2.5 eV on Fe)", "program": "dft", "known_error": "On oxides and halides with a U in our tests, it missed measured formation enthalpies by 0.03 eV per atom and volumes by 2% on average. Its competing phases and elements may have used any of our builds. Put on one zero, their energies agreed within 0.13 meV per atom in nine of ten, but about one magnetic run in fifty ended in another state."}, "notes": ["A learned potential took the relaxation's first steps, and DFT finished it. No distortion of lower symmetry was looked for, except any that an order of spins or orbitals brings, so the crystal may be unstable against one.", "The hull is built from a list of measured and predicted phases of these elements, in the same method. Most of those were relaxed by a learned potential and then loosely by DFT, which in a few left the potential's cell as it was.", "The energies of the metals with a U, and of O₂, F₂ and Cl₂, each have a shift that is fitted to measured formation enthalpies.", "A label such as Mg1 counts that element's sites, in the structure's order.", "The formation energy is relative to hcp Mg, Fe's fitted energy and Cl₂'s fitted energy.", "Our list of phases has no other structure of this formula, so none was compared.", "In our tests on five chlorides and bromides, the gap in r²SCAN with a U was up to 1.5 eV too narrow.", "r²SCAN+U+rVV10 can choose the wrong magnetic order, or give one to a crystal that really has none."], "caution": "Some of these results are doubtful; see the notes after them.", "values": {"formation_energy_eV_per_atom": -1.998, "energy_above_hull_meV_per_atom": 1, "band_gap_eV": 3.14, "density_g_per_cm3": 2.53, "volume_Å3_per_atom": 22.02, "magnetic_order": "ferromagnetic", "kind_of_order_is_decided_in_this_method": false, "net_moment_μB_per_formula_unit": 4.0, "dimensions_of_bonding": 2, "is_polar": false, "nearest_neighbours_Å": {"Fe–Cl": 2.49, "Mg–Cl": 2.49}, "neighbours": {"Mg1, Mg2 and Mg3": "6 Cl at 2.49 to 2.50 Å [MgCl₆ octahedron, angles 87 to 93°]", "Fe": "6 Cl (4 at 2.49 and 2 at 2.51 Å) [FeCl₆ octahedron]", "Cl1 and Cl3": "2 Mg at 2.49 to 2.50 Å and 1 Fe at 2.49 to 2.51 Å", "Cl2 and Cl4": "3 Mg at 2.50 Å"}, "shortest_distances_of_other_pairs_Å": {"Mg–Mg": 3.61, "Mg–Fe": 3.61}, "lowest_mixture_of_other_formulas": [{"formula": "MgCl2", "space_group": "R-3m", "share_of_atoms": 0.833, "formation_energy_eV_per_atom": -2.155, "structure_is_from": "the Materials Project"}, {"formula": "FeCl2", "space_group": "C2/m", "share_of_atoms": 0.167, "formation_energy_eV_per_atom": -1.217, "structure_is_from": "the Materials Project"}], "energy_above_that_mixture_meV_per_atom": 1}, "structure": {"cell": {"a": 6.277, "b": 10.828, "c": 11.849, "beta": 79.83}, "sites": [["Mg", "2a", 0, 0, 0], ["Mg", "4g", 0, 0.3333, 0], ["Mg", "4h", 0, 0.1665, 0.5], ["Fe", "2d", 0, 0.5, 0.5], ["Cl", "4i", 0.1266, 0, 0.6175], ["Cl", "4i", 0.2941, 0, 0.1175], ["Cl", "8j", 0.1272, 0.3343, 0.6175], ["Cl", "8j", 0.2059, 0.1667, 0.8825]], "relaxed_in": "r²SCAN+U+rVV10 (U = 2.5 eV on Fe)", "before_relaxation": {"source": "a guess, made by putting other elements into another crystal's structure, and relaxing or resizing it with learned potentials", "space_group": "C2/m", "cell": {"a": 6.291, "b": 10.902, "c": 13.195, "beta": 90.04}, "sites": [["Mg", "2a", 0, 0, 0], ["Mg", "4g", 0, 0.3334, 0], ["Mg", "4h", 0, 0.1666, 0.5], ["Fe", "2d", 0, 0.5, 0.5], ["Cl", "4i", 0.1694, 0, 0.6032], ["Cl", "4i", 0.3335, 0, 0.104], ["Cl", "8j", 0.1653, 0.3347, 0.6032], ["Cl", "8j", 0.1664, 0.1667, 0.8961]]}}, "notes_on_the_results": {"notes": ["The lowest orders that were compared lie within 1 meV per magnetic atom of each other, so in this method the crystal would order only below about 10 K, if at all, unless other pairs of spins couple more strongly.", "Through their 6 Cl, Mg1 and Mg2 each share edges with 6 Mg. Through its 6 Cl, Mg3 shares edges with 3 Mg and 3 Fe. Through its 6 Cl, Fe shares edges with 6 Mg.", "The strongest bonds, judged by their lengths, form layers, and the shortest contact between those is Cl–Cl at 3.73 Å.", "The magnetic order is undecided, since the lowest states are too close to rank with confidence.", "The gap depends on the order: in r²SCAN+U+rVV10 and on the same k-points, another state, with opposed spins and no net moment, has a gap that is 0.11 eV wider.", "Occupations of the d shells' natural orbitals, out of 1 for each spin, with U = 2.5 eV on Fe: Fe, majority 1.00 × 5 and minority 0.99, 0.13, 0.10, 0.03, 0.02.", "The electrons with a U may settle in several states, and this is the lowest that a search found in this cell.", "Whether the band gap is direct is left open, since the calculated cell is nearly 3 copies of a smaller one, whose bands it folds together."]}, "run_times": {"relaxation_and_ground_state": ["The learned potential PET-OMat, first guess at the structure, which DFT may not use (18 atoms): 11 s on 4 vCPUs (AMD EPYC).", "r²SCAN+U+rVV10 single point, 15 runs (spin-polarised): from 7 s (18 atoms, 24 k-points, light settings) to 39 s (36 atoms, 12 k-points, light settings) on 16 vCPUs (Intel Xeon), summing to 4.2 min.", "r²SCAN+U+rVV10 single point, 4 runs (18 atoms, light settings): from 12 s (16 k-points) to 23 s (18 k-points, spin-polarised) on 4 vCPUs (Intel Xeon), summing to 79 s.", "r²SCAN+U+rVV10 search for the lowest filling of the orbitals, 2 runs (18 atoms, 9 k-points, spin-polarised, light settings): 38 s to 4.2 min each on 4 vCPUs (Intel Xeon).", "r²SCAN+U+rVV10 relaxation, 4 runs (spin-polarised): from 16 s (18 atoms, 32 k-points, 2 steps) to 1.9 min (36 atoms, 54 k-points, 2 steps) on 16 vCPUs (Intel Xeon), summing to 3.4 min.", "r²SCAN+U+rVV10 single point with band energies, 2 runs (18 atoms, 108 k-points, spin-polarised): 27 s (bands at 5 k-points) and 55 s (bands at 73 k-points) on 16 vCPUs (Intel Xeon).", "Together these used 2.8 vCPU-hours."]}}